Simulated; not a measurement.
{"formula": "HfI4", "space_group": "C2/c", "property": "point defect", "of": {"defect": "Ta on Hf's site"}, "method": {"name": "HSE06 supercell at one k-point, with the atoms held where r²SCAN+rVV10 left them after a search in PBEsol, and corrected for its size", "program": "VASP 6.6.1, with our DFT code for the band gap and the permittivities, and pydefect 0.10.1 for the correction"}, "notes": ["Charges from +1 to −3 were calculated, in a supercell of 60 atoms whose images lie 11.8 Å apart. There, at one mean-value k-point, away from Γ, VASP relaxed 20 defect structures with PBEsol, and then, with r²SCAN+rVV10, the best at each charge that the defect held. A relaxation stops, often at its first step in the second functional, once it is predicted to gain under 4 meV more in the first or 8 meV in the second, and that gain is counted. One that runs out of steps may have up to 50 meV left. The size correction (after Kumagai and Oba) uses a static permittivity of 5.5 to 9.0 by axis.", "Where Ta has a partly filled d or f shell, its levels are less sure, since its structures and spins come from semilocal functionals, and a hybrid too can misplace such a shell.", "Each charge's spin was chosen at a k-point that splits degenerate levels, and in PBEsol unless another came close there, so a higher one may be the true one. Only the nearest neighbours are listed, so longer bonds may be left out.", "The remaining notes are on the crystal's structure and ground state.", "The gap of a halide in r²SCAN+rVV10 is typically 25 to 35% too narrow, by our tests.", "With spin–orbit coupling a gap in r²SCAN+rVV10 is usually too narrow, so it needn't be nearer the real one than the gap without."], "caution": "Some of these results are doubtful; see the notes after them.", "values": {"host_band_gap_eV": 2.86, "stable_charges": [1, 0, -1], "transition_levels": [{"charges": "+1/0", "above_valence_band_eV": 1.24, "below_conduction_band_eV": 1.62}, {"charges": "0/-1", "above_valence_band_eV": 2.39, "below_conduction_band_eV": 0.48}]}, "structure": {"cell": {"a": 11.801, "b": 11.813, "c": 12.918, "beta": 116.36}, "sites": [["Hf", "8f", 0.0772, 0.1385, 0.1248], ["I", "8f", 0.0535, 0.3658, 0.115], ["I", "8f", 0.0633, 0.1161, 0.6201], ["I", "8f", 0.1742, 0.1172, 0.37], ["I", "8f", 0.1898, 0.3759, 0.8645]], "relaxed_in": "r²SCAN+rVV10", "starting_structure": "a measured one from the Crystallography Open Database"}, "ground_state": {"method": "r²SCAN+rVV10", "program": "our DFT code", "energy_above_hull_meV_per_atom": 0, "magnetic_order": "none"}, "notes_on_the_results": {"notes": ["VASP then ran HSE06 on three of the defect's structures and on the perfect cell, with the atoms held. Those are the states that were stable in r²SCAN or might become so, with any other spin that lay lowest in PBEsol but that neither of the two could hold, and the hybrid hasn't tested any other charge. The valence-band top is the perfect cell's highest level, moved by r²SCAN's step from its k-point to the true top, and the gap of 2.9 eV is HSE06's by our DFT code. These values leave out spin–orbit coupling, which narrows the ground state's gap by 0.28 eV.", "As the Fermi level rises through the gap, the defect's charge goes from +1 to 0, then −1. (+1/0) lies 1.24 eV above the valence-band top and 1.62 eV below the conduction-band bottom. (0/−1) lies 2.39 eV above the valence-band top and 0.48 eV below the conduction-band bottom.", "Counting from the valence-band top, the study from r²SCAN+rVV10's energies, in the same gap, has (+1/0) at 1.35 eV; (0/−1) at 2.38 eV.", "At a charge of +1, it has 6 I at 2.61 to 2.95 Å, where Hf had 6 I at 2.70 to 3.01 Å. At a charge of 0, with one unpaired electron and 93% of the atoms' spin on one Ta, it has 6 I at 2.65 to 2.96 Å, where Hf had 6 I at 2.70 to 3.01 Å. At a charge of −1, with two unpaired electrons and 91% of the atoms' spin on one Ta, it has 6 I at 2.73 to 2.92 Å, where Hf had 6 I at 2.70 to 3.01 Å.", "HSE06 often makes so wide a gap too narrow, by a few tenths of an eV or, in the widest, by over 2 eV, so levels may lie further from one edge or both than is given, and one just inside the true gap may be missed.", "The remaining notes are on the crystal's structure and ground state.", "The ground state's band edges weren't searched for again with spin–orbit coupling, so its gap with that may be too wide."], "on_the_method": {"known_error": "Twenty donors' levels were 0.13 eV from measured ones on average, but the eight deeper than 0.1 eV were 0.3 off and the worst 1.2."}}, "run_times": {"this_property": ["Our DFT code, r²SCAN single point (20 atoms, 12 k-points): 16 s on 4 vCPUs (AMD EPYC).", "Our DFT code, r²SCAN single point (20 atoms, 75 k-points): 20 s on 16 vCPUs (AMD EPYC).", "Our DFT code, r²SCAN single point with band energies, 2 runs (20 atoms): 16 s (30 k-points, bands at 4 k-points) and 37 s (12 k-points, bands at 42 k-points) on 16 vCPUs.", "Our DFT code, r²SCAN single point with band energies (20 atoms, 12 k-points, bands at 5 k-points): 25 s on 4 vCPUs (AMD EPYC).", "Our DFT code, HSE06 single point with band energies (20 atoms, 12 k-points, bands at 1 k-point): 6.4 min on 32 vCPUs (Intel Xeon).", "Our DFT code, r²SCAN DFPT Γ-point phonons, permittivity and Born charges with their ground state (20 atoms, 24 k-points, further k-points of its own for the field's response): 4.4 min on 16 vCPUs (Intel Xeon).", "pydefect, finite-size charge corrections, 21 runs: 2 to 4 s each on 4 vCPUs, summing to 55 s.", "Its runs, timed or not, include those on the perfect crystal, and the semilocal search for the defect's structures."]}}